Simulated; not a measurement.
{"material": "amorphous SiO₂/largely crystalline HfO₂ with an oxide layer of Ti, at 3.6×10¹⁴ cations/cm²", "family": "thinner and thicker dipole layers between amorphous silica and largely crystalline hafnia", "design": {"dopant": "Ti", "codopant": null, "share": 50, "cations": 4}, "added_cations_1e14_per_cm2": {"Ti": 3.63}, "method": "Learned potentials made this structure. NEP89 quenched the two films, and PET-MAD relaxed them, and then, with every mass set to 25 u, melted the middle of the stack at 5000 K, held it at 3200 K for 4.5 ps, cooled it to 1400 K in 9 ps and then to 100 K, and relaxed it. r²SCAN at 500 eV (PAW, Γ point, dipole correction) then relaxed it for up to 12 steps, towards 0.12 eV/Å. Atoms tagged 0 stayed where the potentials put them, and those tagged 2 moved as one body. The undoped stacks' and crystalline oxides' values were calculated beforehand in the DFT code, with the same PAW files. A threshold shift is the vacuum step of a blank, which is the same stack with a layer of HfO₂, less this stack's. The blank's layer has as many cations as this one. What HSE06 adds to the blank is taken from a blank with eight. No cell was tested for whether bonds still join the silica to the hafnia.", "check_against_measurements": "At this dose the method failed its check. With La, Al and Y, mean shifts from the blank were 0.165 V off, where predicting no shift gives 0.166, though the three came out in the measured order. From the stack with no layer, which wasn't the check's zero, they were 0.05 V off. The measured values were interpolated or scaled from other doses, and the other elements and quantities are unchecked at this one. Measured with Ti alone, in other stacks: about +0.25 V for 1 nm of its oxide (Maeng et al., Applied Physics Letters 96, 082905, 2010).", "limits": "There is no silicon channel, gate metal or fixed charge, and the layer was put at the interface by hand. The potentials have no explicit long-range electrostatics. PET-MAD's energies favour large dipoles more than r²SCAN's do, so it probably exaggerates differences between layers. The slab's free faces can set its gap. The melt's height is fixed by an assumed volume for each oxide, which the added thickness mostly repeats.", "note": "This is one small glass. Its step scatters from glass to glass by 0.6 to 1.2 V, depending on the layer, so only the mean of many is a prediction. A state's shares are as the DFT code divides it among the atoms, and another division would give other shares.", "zero_of_the_shifts": "The blank only adds HfO₂ to HfO₂, which should shift nothing, yet its vacuum step lies 0.21 ± 0.05 V from that of the stack with no layer, for an unknown cause. So the zero of these shifts is unsure by about that much, and those from the blank were mostly more negative than the measured ones. This layer's mean shift is negative from the blank and positive from the stack with no layer, so the calculation doesn't show which way it moves a threshold.", "threshold_shift_of_all_cells_V": {"mean": -0.083, "standard_error": 0.065, "cells": 126, "mean_from_the_stack_with_no_layer": 0.122}, "r2SCAN": {"vacuum_step_hafnia_less_silica_eV": -0.325, "slab_gap_eV": 3.512, "highest_filled_state_shares": {"Si": 0.0, "O": 0.95, "Hf": 0.04, "Ti": 0.0}, "lowest_empty_state_shares": {"Si": 0.01, "O": 0.21, "Hf": 0.02, "Ti": 0.75}, "threshold_shift_V": -0.174, "largest_force_left_eV_per_angstrom": 0.101, "dopants": {"Ti": {"effective_coordination_number": 3.79, "oxygen_bond_angstrom": 1.823, "share_of_its_oxygens_on_Si": 0.64, "share_of_its_oxygens_on_Hf": 0.36}}, "Si_O_Si_bridges": 39, "oxygens_on_one_Si": 19, "O_O_bonds": 0}, "structure_from_the_learned_potentials": {"cell_angstrom": [10.5, 10.5, 29.0], "elements": "Si O O Si Si Si Si O O Si Si O Si O O O O O O Si O O Si O O O O Si O Si O Si O O O O O O Si O O O Si O Si O Si Si O Si O Si Si O O Si O O O O O O O Si O Si O O O O O O O O O O Hf O O O O O O Hf Hf O Hf Hf Hf Hf O Hf O O Hf Hf Hf O O O O O O Hf Hf O O O O O O O Hf O O Hf O O O O O Hf O Hf O O O O O O O Hf O Hf O Hf Hf O O O Hf O Hf Hf O O O Ti Ti O Ti O O O Ti O", "tags": "111001111100101010001101100110101000101010111000011100101001101101110101111211211211111112111211211121221121112122111221211122121221121121112211111111111111", "positions_angstrom": [[0.763, 1.176, 14.976], [3.548, 4.926, 10.522], [1.467, 6.107, 11.545], [3.596, 3.694, 6.742], [5.059, 10.08, 8.561], [6.879, 7.038, 13.934], [2.322, 9.663, 13.495], [9.923, 9.884, 12.426], [7.583, 9.947, 13.536], [0.056, 6.496, 10.875], [6.963, 6.134, 8.329], [6.933, 4.547, 8.619], [9.604, 9.369, 10.953], [4.485, 0.013, 5.351], [3.525, 7.464, 10.561], [4.47, 0.942, 7.865], [9.784, 0.474, 15.211], [0.477, 1.61, 8.008], [4.698, 9.013, 7.414], [1.615, 8.083, 7.2], [1.158, 8.561, 13.856], [10.289, 5.868, 9.432], [4.222, 6.594, 6.694], [0.146, 3.649, 12.362], [6.188, 2.777, 10.48], [10.227, 4.294, 7.351], [6.672, 10.283, 8.728], [3.975, 8.915, 11.05], [3.722, 6.21, 12.889], [5.058, 1.201, 6.348], [8.598, 3.751, 10.626], [3.952, 9.093, 5.95], [9.93, 10.467, 9.822], [4.401, 7.62, 5.414], [2.312, 8.982, 5.991], [0.42, 6.954, 7.128], [1.075, 6.191, 17.102], [8.428, 6.353, 7.626], [3.049, 3.68, 9.616], [5.656, 6.439, 7.437], [0.042, 8.08, 10.69], [4.059, 3.789, 8.289], [6.076, 1.082, 16.51], [3.426, 2.417, 10.567], [7.421, 3.331, 9.594], [4.502, 2.638, 5.897], [7.608, 0.792, 7.829], [0.862, 3.185, 7.826], [8.03, 2.126, 8.7], [6.837, 7.829, 11.08], [2.823, 9.519, 11.976], [1.126, 3.868, 13.631], [9.959, 5.845, 7.867], [2.048, 3.235, 6.725], [8.063, 8.842, 10.909], [10.395, 0.1, 8.262], [6.708, 7.03, 9.686], [1.39, 3.783, 9.252], [3.802, 5.15, 6.093], [4.146, 9.91, 9.834], [5.873, 10.047, 17.366], [8.996, 0.065, 7.4], [8.212, 3.915, 13.27], [3.065, 6.166, 11.405], [0.916, 9.347, 8.001], [9.18, 4.281, 12.032], [5.192, 0.781, 12.336], [5.526, 8.763, 11.62], [6.688, 1.162, 6.513], [9.426, 5.89, 11.864], [2.917, 7.122, 7.609], [6.855, 6.805, 12.315], [3.665, 0.282, 19.59], [4.548, 1.639, 16.982], [9.041, 2.091, 19.065], [6.738, 0.251, 23.649], [4.536, 8.841, 16.096], [3.082, 9.467, 17.372], [8.667, 6.028, 22.009], [1.176, 3.724, 19.247], [2.689, 3.716, 13.252], [9.932, 3.987, 21.268], [5.368, 3.484, 13.18], [7.833, 3.19, 17.678], [9.742, 7.246, 17.85], [3.026, 7.392, 15.919], [2.849, 0.919, 17.888], [6.288, 6.632, 18.614], [0.096, 2.358, 20.351], [5.265, 5.828, 22.518], [9.134, 7.478, 19.899], [5.538, 2.318, 20.674], [3.656, 9.552, 14.374], [3.578, 9.419, 22.477], [7.105, 10.356, 18.932], [10.314, 5.875, 20.665], [7.604, 7.606, 21.303], [4.047, 2.826, 19.294], [0.724, 2.76, 14.754], [5.708, 0.36, 15.102], [6.65, 4.829, 23.492], [4.068, 4.605, 15.628], [0.37, 7.528, 21.773], [5.498, 9.87, 22.458], [2.76, 7.355, 18.224], [6.691, 8.482, 19.637], [7.411, 2.694, 21.559], [6.232, 6.127, 20.666], [3.37, 5.282, 18.531], [3.398, 7.693, 20.057], [1.989, 2.491, 21.394], [9.774, 5.335, 18.633], [2.742, 0.562, 21.221], [6.063, 7.898, 22.629], [6.434, 2.751, 16.076], [9.381, 9.213, 14.193], [2.436, 3.013, 17.136], [6.383, 0.283, 20.841], [4.623, 4.114, 21.495], [6.482, 1.936, 18.892], [3.511, 6.559, 23.021], [2.895, 4.126, 20.377], [4.844, 7.43, 17.585], [9.921, 0.85, 17.536], [8.546, 9.285, 21.92], [9.89, 0.819, 21.364], [0.989, 0.916, 19.01], [8.902, 2.415, 23.598], [7.794, 7.13, 17.505], [1.838, 5.654, 20.986], [4.458, 1.305, 22.045], [0.828, 4.157, 17.376], [8.24, 4.482, 16.045], [8.18, 0.943, 22.479], [0.876, 8.049, 18.959], [10.235, 9.209, 20.628], [8.304, 4.07, 22.694], [9.89, 2.839, 16.986], [9.117, 9.85, 18.747], [6.271, 4.581, 18.117], [2.461, 7.686, 21.776], [1.456, 9.618, 21.525], [4.377, 3.771, 17.411], [1.259, 7.044, 15.207], [8.382, 7.475, 14.288], [5.828, 8.182, 14.471], [7.772, 1.018, 17.034], [4.161, 4.672, 13.862], [5.861, 9.999, 13.511], [1.275, 0.746, 16.466], [7.177, 4.049, 14.753], [10.238, 8.169, 16.017], [1.633, 0.602, 13.757], [0.904, 5.26, 14.443], [4.911, 2.396, 11.675], [6.266, 5.646, 14.524]]}, "structure_after_r2SCAN": {"cell_angstrom": [10.5, 10.5, 29.0], "elements": "Si O O Si Si Si Si O O Si Si O Si O O O O O O Si O O Si O O O O Si O Si O Si O O O O O O Si O O O Si O Si O Si Si O Si O Si Si O O Si O O O O O O O Si O Si O O O O O O O O O O Hf O O O O O O Hf Hf O Hf Hf Hf Hf O Hf O O Hf Hf Hf O O O O O O Hf Hf O O O O O O O Hf O O Hf O O O O O Hf O Hf O O O O O O O Hf O Hf O Hf Hf O O O Hf O Hf Hf O O O Ti Ti O Ti O O O Ti O", "tags": "111001111100101010001101100110101000101010111000011100101001101101110101111211211211111112111211211121221121112122111221211122121221121121112211111111111111", "positions_angstrom": [[0.741, 1.162, 15.028], [3.552, 4.913, 10.533], [1.471, 6.116, 11.532], [3.596, 3.694, 6.742], [5.059, 10.08, 8.561], [6.879, 7.04, 13.949], [2.31, 9.638, 13.527], [9.914, 9.885, 12.443], [7.571, 9.981, 13.574], [0.054, 6.498, 10.876], [6.963, 6.134, 8.329], [6.933, 4.547, 8.619], [9.599, 9.376, 10.966], [4.485, 0.013, 5.351], [3.532, 7.463, 10.568], [4.47, 0.942, 7.865], [9.76, 0.468, 15.254], [0.477, 1.61, 8.008], [4.698, 9.013, 7.414], [1.615, 8.083, 7.2], [1.147, 8.535, 13.883], [10.289, 5.871, 9.431], [4.222, 6.594, 6.694], [0.135, 3.662, 12.39], [6.181, 2.781, 10.48], [10.227, 4.294, 7.351], [6.672, 10.283, 8.728], [3.975, 8.915, 11.064], [3.732, 6.195, 12.888], [5.058, 1.201, 6.348], [8.589, 3.751, 10.641], [3.952, 9.093, 5.95], [9.932, 10.466, 9.824], [4.401, 7.62, 5.414], [2.312, 8.982, 5.991], [0.42, 6.954, 7.128], [1.005, 6.22, 17.166], [8.428, 6.353, 7.626], [3.049, 3.671, 9.62], [5.656, 6.439, 7.437], [0.026, 8.082, 10.698], [4.059, 3.789, 8.289], [6.028, 1.087, 16.553], [3.418, 2.406, 10.57], [7.42, 3.332, 9.599], [4.502, 2.638, 5.897], [7.608, 0.792, 7.829], [0.862, 3.185, 7.826], [8.03, 2.126, 8.7], [6.837, 7.833, 11.09], [2.826, 9.513, 12.003], [1.084, 3.865, 13.686], [9.959, 5.845, 7.867], [2.048, 3.235, 6.725], [8.052, 8.862, 10.926], [10.395, 0.1, 8.262], [6.724, 7.026, 9.694], [1.39, 3.783, 9.252], [3.802, 5.15, 6.093], [4.149, 9.9, 9.836], [5.813, 10.051, 17.405], [8.996, 0.065, 7.4], [8.204, 3.922, 13.292], [3.07, 6.163, 11.407], [0.916, 9.347, 8.001], [9.17, 4.287, 12.048], [5.18, 0.782, 12.353], [5.525, 8.762, 11.628], [6.688, 1.162, 6.513], [9.421, 5.894, 11.866], [2.917, 7.122, 7.609], [6.853, 6.812, 12.328], [3.596, 0.27, 19.659], [4.503, 1.662, 17.024], [8.965, 2.072, 19.118], [6.648, 0.241, 23.707], [4.49, 8.829, 16.141], [3.061, 9.492, 17.419], [8.578, 6.017, 22.067], [1.088, 3.714, 19.306], [2.649, 3.716, 13.316], [9.842, 3.977, 21.325], [5.326, 3.481, 13.18], [7.778, 3.18, 17.733], [9.679, 7.281, 17.916], [2.949, 7.42, 15.962], [2.807, 0.938, 17.956], [6.221, 6.631, 18.666], [0.012, 2.353, 20.413], [5.176, 5.818, 22.576], [9.055, 7.475, 19.965], [5.445, 2.304, 20.725], [3.649, 9.524, 14.398], [3.489, 9.409, 22.535], [7.035, 10.348, 18.986], [10.224, 5.869, 20.736], [7.515, 7.596, 21.36], [3.945, 2.809, 19.339], [0.666, 2.741, 14.782], [5.673, 0.371, 15.136], [6.56, 4.819, 23.55], [4.081, 4.624, 15.664], [0.28, 7.518, 21.831], [5.408, 9.86, 22.516], [2.692, 7.367, 18.286], [6.612, 8.477, 19.689], [7.322, 2.684, 21.617], [6.155, 6.112, 20.712], [3.286, 5.282, 18.588], [3.331, 7.674, 20.118], [1.9, 2.48, 21.451], [9.718, 5.355, 18.693], [2.652, 0.552, 21.279], [5.974, 7.888, 22.687], [6.42, 2.741, 16.102], [9.358, 9.228, 14.216], [2.375, 3.05, 17.182], [6.294, 0.273, 20.899], [4.534, 4.104, 21.553], [6.407, 1.927, 18.945], [3.422, 6.549, 23.078], [2.804, 4.112, 20.44], [4.775, 7.416, 17.628], [9.877, 0.84, 17.591], [8.457, 9.275, 21.978], [9.801, 0.809, 21.422], [0.932, 0.916, 19.067], [8.813, 2.404, 23.656], [7.732, 7.128, 17.566], [1.749, 5.643, 21.044], [4.369, 1.295, 22.103], [0.76, 4.176, 17.445], [8.229, 4.477, 16.109], [8.09, 0.933, 22.537], [0.81, 8.087, 19.019], [10.148, 9.212, 20.701], [8.215, 4.06, 22.752], [9.853, 2.829, 17.064], [9.049, 9.836, 18.794], [6.214, 4.569, 18.173], [2.372, 7.676, 21.834], [1.367, 9.607, 21.583], [4.309, 3.793, 17.462], [1.188, 7.05, 15.271], [8.387, 7.479, 14.288], [5.832, 8.18, 14.502], [7.724, 1.006, 17.087], [4.133, 4.659, 13.887], [5.844, 10.006, 13.554], [1.247, 0.767, 16.524], [7.189, 4.041, 14.798], [10.18, 8.199, 16.071], [1.624, 0.576, 13.823], [0.86, 5.255, 14.499], [4.907, 2.393, 11.68], [6.293, 5.636, 14.538]]}, "run_times": ["melt and quench of 2 cells with the learned potential PET-MAD, 64 runs (156 atoms): 2,020 to 5,730 s each on 4 vCPUs (AMD EPYC, Intel Xeon).", "r²SCAN relaxation, 128 runs (156 atoms): 102 to 724 s each on 16 vCPUs (AMD EPYC, Intel Xeon).", "HSE06 single point, 4 runs (156 atoms): 364 to 575 s each on 16 vCPUs (AMD EPYC)."]}